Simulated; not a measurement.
{"formula": "PdCu2Zn3", "space_group": "P4/mmm", "property": "Bader charges", "method": {"name": "r²SCAN, with Bader's analysis of the density", "program": "our DFT code", "known_error": "In our tests on over 100 crystals, our DFT code's and VASP's mean charges of an element differed by 0.01 e in the median, and by about 0.3 e at most, in perchlorates, where our DFT code's match a calculation with all the electrons."}, "notes": ["Sites are numbered by element in the order of the structure's list, and are given only where an element's atoms differ by 0.05 e or more.", "A Bader charge is not an oxidation state: in a salt it's usually smaller, and in an alloy it also counts how the atoms share the space.", "Our own script averages the atoms' charges, and gives any maximum of the density on a bond between two like atoms of a non-metal or metalloid to those atoms.", "Electrons between the atoms, as in an electride, count as an atom's unless the density has a maximum there."], "values": {"mean_charges_e": {"Pd": -0.5, "Cu": -0.16, "Zn": 0.28}, "charges_of_unlike_sites_e": {"Zn1": 0.17, "Zn2": 0.33}, "mean_basin_volumes_Å3": {"Pd": 16.6, "Cu": 12.8, "Zn": 11.9}}, "structure": {"cell": {"a": 2.962, "c": 8.865}, "sites": [["Pd", "1a", 0, 0, 0], ["Cu", "2g", 0, 0, 0.3393], ["Zn", "1d", 0.5, 0.5, 0.5], ["Zn", "2h", 0.5, 0.5, 0.178]], "relaxed_in": "r²SCAN", "starting_structure": "a calculated one from the Alexandria database"}, "ground_state": {"method": "r²SCAN", "program": "our DFT code", "energy_above_hull_meV_per_atom": 16, "magnetic_order": "none"}, "run_times": {"this_property": ["Our DFT code, r²SCAN single point with Bader charges (6 atoms, 1,152 k-points): 22 s on 4 vCPUs (AMD EPYC)."]}}